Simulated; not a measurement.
{"formula": "La2Pd6BAs", "space_group": "R-3m", "property": "plasma frequency and Fermi velocity", "method": {"name": "r²SCAN", "program": "The DFT code and BoltzTraP2 26.3.1", "known_error": "In our tests on 28 metals, its plasma frequencies missed the measured ones by 13% in the median and were mostly too high, most of all in the magnets Fe and FeSn, at 1.7 and 2.6 times the measured."}, "notes": ["BoltzTraP2 interpolated the bands from 2635 irreducible k-points. The sums over the Fermi surface are at 300 K, without spin–orbit coupling. The plasma frequency is Drude's, unscreened. All electrons are taken to have one mean free path λ, which isn't calculated. Correlations that make electrons heavier are left out."], "structure": {"cell": {"a": 5.765, "c": 19.247}, "sites": [["La", "6c", 0, 0, 0.2247], ["Pd", "18h", 0.1642, 0.8358, 0.6039], ["B", "3a", 0, 0, 0], ["As", "3b", 0, 0, 0.5]], "relaxed_in": "r²SCAN", "starting_structure": "a calculated one from the Alexandria database"}, "values": {"plasma_frequency_eV": 2.6, "rms_fermi_velocity_1e5_m_per_s": 3.82, "resistivity_times_mean_free_path_1e-16_ohm_m2": 30.7, "lowest_plasma_frequency_eV": 2.37, "highest_plasma_frequency_eV": 2.99, "resistivity_times_mean_free_path_along_best_axis_1e-16_ohm_m2": 25.5, "resistivity_times_mean_free_path_along_worst_axis_1e-16_ohm_m2": 34.2}, "ground_state": {"method": "r²SCAN", "program": "dft", "energy_above_hull_meV_per_atom": 48, "magnetic_order": "none"}, "notes_on_the_results": {"notes": ["The plasma frequency is 2.37 eV in the ab plane and 2.99 along c, with a root mean square of 2.60. On their own k-mesh, these sums have 0.33 states per eV and atom at the Fermi level.", "The resistivity times λ is 34.2 × 10⁻¹⁶ Ω m² in the ab plane and 25.5 along c, with a harmonic mean of 30.7."]}, "run_times": {"this_property": ["r²SCAN single point with band energies (10 atoms, 245 k-points, bands at 55 k-points): 19 s on 4 vCPUs (AMD EPYC).", "r²SCAN single point with band energies, 10 runs (10 atoms, 245 k-points): from 12 s (bands at 144 k-points) to 32 s (bands at 1,030 k-points) on 16 vCPUs (AMD EPYC), summing to 4.0 min.", "BoltzTraP2, band interpolation and Boltzmann transport, 5 runs (10 atoms, 3 bands): from 3 s (55 irreducible k-points) to 54 s (2,635 irreducible k-points) on 4 vCPUs (AMD EPYC), summing to 72 s.", "Together these used 70 vCPU-minutes."]}}